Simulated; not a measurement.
{"formula": "CoTeO4", "space_group": "P2/m", "property": "lattice thermal conductivity", "of": {"temperature_K": 300}, "method": {"name": "the phonons' Boltzmann equation with three-phonon, four-phonon and isotope scattering but none by spins, and wave-like tunnelling between branches, on forces from r²SCAN+U+rVV10", "program": "The DFT code, phono3py 4.13 and FourPhonon 1.3, with our own scripts for the force constants", "known_error": "In our test of r²SCAN+rVV10 near 300 K on 14 crystals of layers or chains, and none of molecules, it was typically a factor of 1.4 from the measured value, and mostly too high. None of those was a metal or a magnet, or held hydrogen."}, "notes": ["The conductivity is a mean over directions, for the perfect lattice as it is at 0 K, whether or not that survives to this temperature.", "The force constants were fitted to the forces in 118 randomly displaced supercells, with Born charges found by perturbation theory with PBEsol+U, on the crystal as relaxed in that, with a U of 3.32 eV on Co.", "Across weak bonds the value is the least sure: in three layered crystals, other random supercells moved it by 11 to 24%, and the ratio of the best direction to the worst by up to 37%.", "The forces are those of the antiferromagnetic state that was calculated, at 0 K. Heat that the spins carry is left out, and so is their scattering of phonons. That scattering would lower the lattice's part, above all where the spins are disordered. In our test at 300 K, MnF₂, MnO and MnTe, and NiO and Fe₂O₃ with a U, came out at 0.7 to 1.4 times their measured conductivities, but Cr₂O₃ at 3.4 times.", "The strongest bonds set the cubic forces' share, which says little of a loosely held atom.", "The carriers' medians are weighted by the heat that each mode carries, and that of the free path needn't be the product of the other two. These medians follow whichever modes still carry the heat, so more scattering can raise them.", "The carriers' speed along a direction is only its part that way, and the figures that name no direction are of the mean.", "Branches are counted from the lowest at each wavevector.", "The phonons' mesh has 2,057 wavevectors, and a listed mode's share of the heat is that of all its equivalent wavevectors together. The modes nearest Γ also stand for the longer waves that the mesh misses, so their shares, and those of the lowest frequencies, depend on the mesh.", "Tunnelling between branches is in the conductivity, and is left out of the shares of the heat and of the medians.", "The grains' walls are taken to scatter every phonon. The values by axis within one grain include tunnelling.", "The crystal is taken as perfectly ordered, and any mixing of its elements on one kind of site, as in a solid solution, would usually lower the conductivity, and greatly if their masses differ widely.", "An element's sites are numbered in the order in which the structure lists them.", "The heat capacity and the diffusivity too are the vibrations' alone.", "Wavevectors q are in the reciprocal axes of the conventional cell.", "The values leave out spin–orbit coupling.", "The remaining notes are on the crystal's structure and ground state.", "In our tests on oxides, the gap in r²SCAN with a U missed measured ones by 0.5 eV on average, and was about as often too wide as too narrow.", "r²SCAN+U+rVV10 can choose the wrong magnetic order, or give one to a crystal that really has none."], "caution": "The crystal's structure or ground state is in some doubt; see the notes after the results.", "values": {"conductivity_W_per_m_K": 14, "conductivity_by_axis_W_per_m_K": {"a": 3.9, "b": 30, "c": 12}, "principal_conductivities_W_per_m_K": [2.4, 12, 30], "isotopically_pure_conductivity_W_per_m_K": 15, "conductivity_in_100_nm_grains_W_per_m_K": 9.4, "conductivity_by_axis_within_one_100_nm_grain_W_per_m_K": {"a": 2.6, "b": 19, "c": 7.8}, "frequency_below_which_heat_is_carried_in_100_nm_grains_cm-1": {"50%": 106, "90%": 303}, "percent_of_heat_by_the_lowest_three_branches_in_100_nm_grains": 62, "lattice_thermal_diffusivity_mm2_per_s": 5.7, "isochoric_heat_capacity_MJ_per_m3_K": 2.55, "heat_carriers": {"median_free_path_nm": 37, "median_speed_km_per_s": 3.9, "median_lifetime_ps": 9.5, "percent_of_heat_capacity_that_carries_half_the_heat": 2.1}, "heat_carriers_along_the_best_direction": {"median_speed_km_per_s": 4.2, "median_lifetime_ps": 8.6, "percent_of_heat_capacity_that_carries_half_the_heat": 1.2}, "heat_carriers_along_the_worst_direction": {"median_speed_km_per_s": 1.3, "median_lifetime_ps": 23, "percent_of_heat_capacity_that_carries_half_the_heat": 0.4}, "frequency_below_which_heat_is_carried_cm-1": {"50%": 77, "90%": 226}, "percent_of_heat_by_frequency_cm-1": {"0 to 50": 23, "50 to 100": 37, "100 to 150": 18, "150 to 200": 9, "200 to 250": 5, "250 to 300": 1, "300 to 350": 1, "350 to 400": 1, "over 400": 4}, "percent_of_heat_by_branch": {"1": 16, "2": 20, "3": 36, "4": 15, "5": 4, "6": 2, "7 to 18": 7}, "modes_that_carry_the_most_heat": [{"branch": 3, "at": "q = (1/11, 1/17, 0)", "equivalent_wavevectors": 4, "frequency_cm-1": 52, "speed_km_per_s": 7.2, "lifetime_ps": 63, "percent_of_heat": 4.3}, {"branch": 3, "at": "q = (0, 1/17, 0)", "equivalent_wavevectors": 2, "frequency_cm-1": 49, "speed_km_per_s": 7.6, "lifetime_ps": 92, "percent_of_heat": 4.2}, {"branch": 3, "at": "q = (2/11, 1/17, 0)", "equivalent_wavevectors": 4, "frequency_cm-1": 58, "speed_km_per_s": 6.3, "lifetime_ps": 36, "percent_of_heat": 1.4}, {"branch": 2, "at": "q = (0, 0, 1/11)", "equivalent_wavevectors": 2, "frequency_cm-1": 22, "speed_km_per_s": 4.0, "lifetime_ps": 120, "percent_of_heat": 1.3}, {"branch": 3, "at": "q = (1/11, 1/17, −1/11)", "equivalent_wavevectors": 4, "frequency_cm-1": 62, "speed_km_per_s": 7.1, "lifetime_ps": 20, "percent_of_heat": 1.3}, {"branch": 2, "at": "q = (0, 1/17, 0)", "equivalent_wavevectors": 2, "frequency_cm-1": 27, "speed_km_per_s": 4.2, "lifetime_ps": 92, "percent_of_heat": 1.3}, {"branch": 3, "at": "q = (0, 1/17, 1/11)", "equivalent_wavevectors": 4, "frequency_cm-1": 60, "speed_km_per_s": 7.1, "lifetime_ps": 20, "percent_of_heat": 1.3}, {"branch": 2, "at": "q = (1/11, 1/17, 0)", "equivalent_wavevectors": 4, "frequency_cm-1": 30, "speed_km_per_s": 4.0, "lifetime_ps": 53, "percent_of_heat": 1.1}], "heat_capacity_weighted_anharmonic_linewidth_percent_of_frequency": 1.8, "cubic_forces_at_classical_thermal_displacements_percent_of_harmonic": 13, "four_phonon_percent_of_heat_carrying_phonons_scattering": 7, "tunnelling_percent_of_conductivity": 2}, "structure": {"cell": {"a": 4.703, "b": 3.059, "c": 5.464, "beta": 113.61}, "sites": [["Co", "1a", 0, 0, 0], ["Te", "1f", 0, 0.5, 0.5], ["O", "2m", 0.2501, 0, 0.7181], ["O", "2n", 0.197, 0.5, 0.2611]], "relaxed_in": "r²SCAN+U+rVV10 (U = 2.3 eV on Co)", "starting_structure": "a calculated one from the Alexandria database"}, "ground_state": {"method": "r²SCAN+U+rVV10", "program": "dft", "energy_above_hull_meV_per_atom": 154, "magnetic_order": "antiferromagnetic"}, "notes_on_the_results": {"notes": ["The direction of the lowest principal value lies along the normal to b and c.", "The conductivity would be 8% higher without four-phonon scattering, and 5% lower in the relaxation-time approximation.", "Our own correction for the longest sound waves, which phono3py's mesh samples poorly, gives 9% of the conductivity.", "By the fitted force constants, the lowest optical mode at Γ is 111 cm⁻¹, moving the atoms mostly along a, with 68% of its kinetic energy on Co and 25% on Te; and the lowest mode of the waves that double the cell, at q = (1/2, 0, 0), is 47 cm⁻¹, moving the atoms mostly along c, with 51% of its kinetic energy on Te, 25% on Co and 24% on O (12% on O2 and 12% on O1). A mode can be low because its atoms are heavy, so these shares needn't show which atom is held most loosely.", "A separate calculation of its harmonic spectrum, by frozen waves, found no imaginary mode at its own wavevectors.", "The remaining notes are on the crystal's structure and ground state.", "The crystal lies 154 meV per atom above another structure of this formula, one from the Materials Project in space group P2_1/c."]}, "run_times": {"this_property": ["Drawing of randomly displaced supercells: 2 s on 4 vCPUs (AMD EPYC).", "r²SCAN+U+rVV10 single point, 122 runs (spin-polarised): from 13 s (48 atoms, 12 k-points) to 94 s (60 atoms, 18 k-points) on 16 vCPUs, summing to 86 min.", "PBEsol+U single point, 5 runs (12 atoms, spin-polarised): from 8 s (70 k-points) to 34 s (256 k-points) on 4 vCPUs (Intel Xeon), summing to 70 s.", "PBEsol+U search for the lowest filling of the orbitals, 2 runs (12 atoms, 18 k-points, spin-polarised, light settings): 7 to 14 s each on 4 vCPUs (Intel Xeon).", "PBEsol+U relaxation, 3 runs (12 atoms, spin-polarised): from 8 s (120 k-points, 2 steps) to 34 s (120 k-points, 12 steps) on 16 vCPUs (Intel Xeon), summing to 63 s.", "PBEsol+U single point with band energies (12 atoms, 252 k-points, bands at 226 k-points, spin-polarised): 35 s on 16 vCPUs (Intel Xeon).", "PBEsol+U single point with band energies (12 atoms, 252 k-points, bands at 5 k-points, spin-polarised): 27 s on 4 vCPUs (Intel Xeon).", "PBEsol+U DFPT permittivity and Born charges with their ground state (12 atoms, 144 k-points, further k-points of its own for the field's response, spin-polarised): 2.4 min on 16 vCPUs (Intel Xeon).", "phono3py and FourPhonon, phonon Boltzmann transport with three-phonon scattering and randomly sampled four-phonon processes, after a fit of force constants to given forces (6 atoms, 2,057 three-phonon q-points): 8.4 min on 16 vCPUs (AMD EPYC).", "Together these used 26 vCPU-hours."]}}